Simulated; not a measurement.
{"formula": "Cs3NaU3Se8", "space_group": "R-3m", "property": "band gap", "method": {"name": "HSE06, without phonons or spin–orbit coupling", "program": "dft", "known_error": "We have no test on such magnets, and in our tests on four magnetic dioxides of actinides HSE06 missed the measured gap by 0.3 eV on average."}, "notes": ["The least direct gap is taken within one spin.", "HSE06's band edges were sought on its k-mesh, at points where the ground state's bands lie at or near their edges, and where its own levels pointed to a narrower gap. So a place that symmetry doesn't fix is usually taken from those bands, and is only rough.", "Spin–orbit coupling, which is left out, splits a partly filled f shell, and may change this gap markedly.", "Coordinates of k are in the reciprocal axes of the conventional cell.", "The remaining notes are on the crystal's structure and ground state.", "A partly filled 5f shell has several states in r²SCAN, and a calculation can end in one that is up to 0.1 eV per atom above the lowest, with another gap and another ranking of the magnetic orders.", "The ground state's moments on uranium are the spins alone, without the orbital moments that spin–orbit coupling brings. The real moments on uranium, and their order, may be quite different, or they may vanish.", "r²SCAN puts the filled 5f levels of uranium too high and the empty ones too low, so the real gap may be much wider than r²SCAN's.", "r²SCAN+rVV10 can choose the wrong magnetic order, or give one to a crystal that really has none."], "caution": "The crystal's structure or ground state is in some doubt; see the notes after the results.", "values": {"band_gap_eV": 2.25, "gap_type": "indirect", "valence_top_at": "Γ", "conduction_bottom_at": "near k = (0.25, 0.25, 0)", "least_direct_gap_eV": 2.32, "least_direct_gap_at": "zone-boundary point k = (0, 0, 1.5)", "band_gap_with_spin_orbit_eV": null}, "structure": {"cell": {"a": 8.464, "c": 24.908}, "sites": [["Cs", "9d", 0.5, 0, 0.5], ["Na", "3a", 0, 0, 0], ["U", "9e", 0.5, 0, 0], ["Se", "6c", 0, 0, 0.2706], ["Se", "18h", 0.1558, 0.8442, 0.6051]], "relaxed_in": "r²SCAN+rVV10", "starting_structure": "a calculated one from the Alexandria database"}, "ground_state": {"method": "r²SCAN+rVV10", "program": "dft", "energy_above_hull_meV_per_atom": 17, "band_gap_eV": 0.51, "band_gap_with_spin_orbit_eV": 0.41, "magnetic_order": "ferromagnetic", "kind_of_order_is_decided_in_this_method": false}, "notes_on_the_results": {"notes": ["Both edges belong to the majority spin.", "HSE06 with spin–orbit coupling isn't set up here for magnets. The change that the coupling makes in r²SCAN+rVV10 would leave a gap of 2.15 eV, but what it does to this partly filled shell there needn't hold in HSE06.", "The remaining notes are on the crystal's structure and ground state.", "The magnetic order is undecided, since the lowest states are too close to rank with confidence."]}, "run_times": {"this_property": ["HSE06 single point with band energies (15 atoms, 16 k-points, bands at 4 k-points, spin-polarised): 5.5 min on 16 vCPUs (AMD EPYC).", "PBEsol+U single point, 2 runs (15 atoms, 9 k-points, spin-polarised): 11 to 36 s each on 4 vCPUs (AMD EPYC).", "PBEsol+U search for the lowest filling of the orbitals (15 atoms, 9 k-points, spin-polarised, light settings): 6.3 min on 4 vCPUs (AMD EPYC).", "HSE06 single point with band energies, with its SCF unconverged, 2 runs (15 atoms, 16 k-points, bands at 4 k-points, spin-polarised): 72 s to 2.2 min each on 32 vCPUs (AMD EPYC).", "Together these used 3.8 vCPU-hours."]}}